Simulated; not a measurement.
{"formula": "SrAgZn2Ge", "space_group": "Imm2", "property": "relaxed structure and formation energy", "method": {"name": "r²SCAN", "program": "dft", "known_error": "On alloys and other crystals with few anions or none in our tests, it missed measured formation enthalpies by 0.05 eV per atom and volumes by 1.5% on average. Its competing phases and elements may have used any of our builds. Put on one zero, their energies agreed within 0.13 meV per atom in nine of ten, but about one magnetic run in fifty ended in another state."}, "notes": ["A learned potential took the relaxation's first steps, and DFT finished it. No distortion of lower symmetry was looked for, except any that an order of spins or orbitals brings, so the crystal may be unstable against one.", "The hull is built from a list of measured and predicted phases of these elements, in the same method. Most of those were relaxed by a learned potential and then loosely by DFT, which in a few left the potential's cell as it was.", "In our tests the cohesive energies of 22 transition metals missed by 0.4 eV per atom on average, and a compound carries its elements' errors in proportion.", "The states at the Fermi level are averaged over about 0.1 eV.", "A label such as Zn1 counts that element's sites, in the structure's order.", "The formation energy is relative to fcc Sr (ferromagnetic in r²SCAN, unlike the real metal; the moments lower that metal by about 8 meV per Sr atom), fcc Ag, hcp Zn and diamond Ge.", "Our list of phases has no other structure of this formula, so none was compared."], "values": {"formation_energy_eV_per_atom": -0.333, "energy_above_hull_meV_per_atom": 67, "cohesive_energy_eV_per_atom": 2.63, "band_gap_eV": 0.0, "states_at_fermi_level_per_eV_per_atom": 0.32, "unenhanced_sommerfeld_coefficient_mJ_per_K2_per_mol_of_atoms": 0.76, "density_g_per_cm3": 6.4, "volume_Å3_per_atom": 20.69, "magnetic_order": "none", "dimensions_of_bonding": 3, "is_polar": true, "nearest_neighbours_Å": {"Zn–Ge": 2.5, "Ag–Zn": 2.61, "Sr–Ge": 3.35}, "neighbours": {"Sr": "4 Ge at 3.35 Å, 8 Zn (4 at 3.36 and 4 at 3.46 Å) and 4 Ag (2 at 3.40 and 2 at 3.52 Å)", "Ag": "6 Zn (2 at 2.61 and 4 at 3.11 Å), 2 Ge at 2.63 Å and 4 Sr (2 at 3.40 and 2 at 3.52 Å) [distorted cuboctahedron]", "Zn1": "1 Ge at 2.50 Å, 2 Ag at 2.61 Å, 2 Zn at 2.65 Å and 4 Sr at 3.36 Å", "Zn2": "2 Ge at 2.59 Å, 2 Zn at 2.65 Å, 4 Ag at 3.11 Å and 4 Sr at 3.46 Å", "Ge": "3 Zn (1 at 2.50 and 2 at 2.59 Å), 2 Ag at 2.63 Å and 4 Sr at 3.35 Å"}, "lowest_mixture_of_other_formulas": [{"formula": "SrZnGe", "space_group": "P6_3/mmc", "share_of_atoms": 0.547, "formation_energy_eV_per_atom": -0.63, "structure_is_by_analogy": true}, {"formula": "Ag2Zn", "space_group": "P-62m", "share_of_atoms": 0.287, "formation_energy_eV_per_atom": -0.038, "structure_is_from": "Alexandria"}, {"formula": "Sr4Zn51", "space_group": "R-3", "share_of_atoms": 0.122, "formation_energy_eV_per_atom": -0.219, "structure_is_from": "the Materials Project"}, {"formula": "SrAgZnGe2", "space_group": "I-4m2", "share_of_atoms": 0.044, "formation_energy_eV_per_atom": -0.403, "structure_is_from": "Alexandria"}], "energy_above_that_mixture_meV_per_atom": 67}, "structure": {"cell": {"a": 4.339, "b": 4.464, "c": 10.68}, "sites": [["Sr", "2a", 0, 0, 0], ["Ag", "2b", 0, 0.5, 0.2546], ["Zn", "2a", 0, 0, 0.6185], ["Zn", "2b", 0, 0.5, 0.7524], ["Ge", "2a", 0, 0, 0.3847]], "relaxed_in": "r²SCAN", "before_relaxation": {"source": "a calculated one from the Alexandria database", "space_group": "Imm2", "cell": {"a": 4.396, "b": 4.496, "c": 10.8}, "sites": [["Sr", "2a", 0, 0, 0], ["Ag", "2b", 0, 0.5, 0.2549], ["Zn", "2a", 0, 0, 0.6189], ["Zn", "2b", 0, 0.5, 0.7534], ["Ge", "2a", 0, 0, 0.3852]]}}, "notes_on_the_results": {"notes": ["No lower state came from starting with parallel spins."]}, "run_times": {"relaxation_and_ground_state": ["The learned potential PET-MAD, first guess at the structure, which DFT may not use (5 atoms): 14 s on 4 vCPUs (AMD EPYC).", "r²SCAN single point, 5 runs (5 atoms): from 8 s (120 k-points, spin-polarised) to 20 s (864 k-points) on 4 vCPUs (AMD EPYC), summing to 66 s.", "r²SCAN relaxation (5 atoms, 432 k-points, 5 steps): 22 s on 4 vCPUs (AMD EPYC).", "r²SCAN single point with band energies (5 atoms, 480 k-points, bands at 327 k-points): 29 s on 4 vCPUs (AMD EPYC).", "Together these used 8.7 vCPU-minutes."]}}